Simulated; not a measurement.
{"formula": "Rb2K2RhO4", "space_group": "C2/m", "property": "effective masses", "method": {"name": "r²SCAN without spin–orbit coupling or phonons, as the bare bands' conductivity masses, averaged over each edge's carriers at 300 K", "program": "The DFT code and BoltzTraP2 26.3.1"}, "notes": ["A carrier's mass is the harmonic mean over directions.", "The distance to the next band is the least at one k-point, among the states within 0.1 eV of the edge.", "The masses are averaged over magnetic domains.", "The moments are held in their order, which a real crystal may have lost at 300 K. Another order, even of nearly the same energy, can halve or double a heavy mass.", "Values are capped at 50 mₑ. A heavier mass is only rough, and the interpolation's noise can make it far too light.", "The remaining notes are on the crystal's structure and ground state.", "r²SCAN can choose the wrong magnetic order, or give one to a crystal that really has none."], "caution": "Some of these results are doubtful; see the notes after them.", "values": {"electron_mass_mₑ": 13, "electron_masses_by_direction_mₑ": {"at 4° from the normal to the ab plane": 5.7, "at 4° from a": 31, "along b": "over 50"}, "electron_density_of_states_mass_mₑ": 11, "effective_density_of_conduction_states_at_300_K_per_cm3": 9.8e+20, "distance_to_the_next_conduction_band_of_its_spin_eV": 0.01, "hole_mass_mₑ": 31, "hole_masses_by_direction_mₑ": {"at 6° from the normal to the bc plane": 20, "along b": 30, "at 6° from c": "over 50"}, "hole_density_of_states_mass_mₑ": 13, "effective_density_of_valence_states_at_300_K_per_cm3": 1.2e+21, "distance_to_the_next_valence_band_of_its_spin_eV": 0.18}, "structure": {"cell": {"a": 9.072, "b": 6.382, "c": 6.383, "beta": 103.23}, "sites": [["Rb", "4i", 0.1898, 0, 0.5879], ["K", "4i", 0.3726, 0, 0.1241], ["Rh", "2a", 0, 0, 0], ["O", "8j", 0.1008, 0.2114, 0.1928]], "relaxed_in": "r²SCAN", "starting_structure": "a calculated one, made by putting other elements into a structure from the Materials Project or the Crystallography Open Database and relaxing it with the learned potential PET-OMat"}, "ground_state": {"method": "r²SCAN", "program": "dft", "energy_above_hull_meV_per_atom": 0, "magnetic_order": "antiferromagnetic"}, "notes_on_the_results": {"notes": ["Electrons: 5.69 mₑ at 4° from the normal to the ab plane, 31.1 at 4° from a and 51 along b, with a harmonic mean of 13.2. Their density-of-states mass, with all bands and valleys, is 11.5 mₑ. At the edge's own wavevector, the next band of its spin lies 0.15 eV higher. Among the states within 0.1 eV of the edge, that vertical distance falls to about 0.01 eV.", "Holes: 19.9 mₑ at 6° from the normal to the bc plane, 29.8 along b and 69 at 6° from c, with a harmonic mean of 30.5. Their density-of-states mass, with all bands and valleys, is 13.1 mₑ. At the edge's own wavevector, the next band of its spin lies 0.27 eV lower. Among the states within 0.1 eV of the edge, that vertical distance falls to about 0.18 eV.", "The gap of these bands, 1.21 eV, is well under HSE06's, 2.57, so their edges may be other states than the real ones, or have other shapes.", "The magnetic cell is twice as large as the crystal's primitive cell. That folds the bands, so the next band can be the same one, brought from another wavevector.", "The remaining notes are on the crystal's structure and ground state.", "Without a U, the gap in r²SCAN of a compound with moments on an open d shell can be several times too narrow.", "The ground state leaves out spin–orbit coupling, which is strong on Rh, and can change or remove the moments, and with them the order and any gap."], "on_the_method": {"known_error": "We have no test on magnets or on bands as narrow as its electrons' and holes', whose masses depend strongly on the functional, and whose real carriers often hop as small polarons."}}, "run_times": {"this_property": ["r²SCAN single point with band energies, 5 runs (18 atoms, 120 k-points, spin-polarised): from 14 s (bands at 1 k-point) to 63 s (bands at 320 k-points) on 16 vCPUs (AMD EPYC), summing to 3.3 min.", "BoltzTraP2, band interpolation and Boltzmann transport (18 atoms, 14 bands, 345 irreducible k-points): 6 s on 4 vCPUs (Intel Xeon).", "Together these used 53 vCPU-minutes."]}}